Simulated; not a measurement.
{"formula": "C7H6N2O3", "space_group": "P2_1/c", "property": "effective masses", "method": {"name": "r²SCAN+rVV10 without spin–orbit coupling or phonons, as the bare bands' conductivity masses, averaged over each edge's carriers at 300 K", "program": "The DFT code and BoltzTraP2 26.3.1"}, "notes": ["A carrier's mass is the harmonic mean over directions.", "The distance to the next band is the least at one k-point, among the states within 0.1 eV of the edge.", "A density-of-states mass gives the effective density of states at 300 K, and can lie under the conductivity mass where a band isn't parabolic.", "Values are capped at 50 mₑ. A heavier mass is only rough, and the interpolation's noise can make it far too light.", "Coordinates of k are in the reciprocal axes of the conventional cell.", "The remaining notes are on the crystal's structure and ground state.", "In a crystal of molecules, the gap in r²SCAN+rVV10 was typically 35 to 45% narrower than by G₀W₀ in our tests."], "caution": "The crystal's structure or ground state is in some doubt; see the notes after the results.", "values": {"electron_mass_mₑ": 3.6, "electron_masses_by_direction_mₑ": {"along b": 1.3, "at 8° from the normal to the ab plane": 16, "at 8° from a": "over 50"}, "electron_density_of_states_mass_mₑ": 6.9, "effective_density_of_conduction_states_at_300_K_per_cm3": 4.5e+20, "conduction_bottom_at": "zone-boundary point k = (0.5, 0, −1)", "distance_to_the_next_conduction_band_eV": 0.0, "hole_mass_mₑ": 4.7, "hole_masses_by_direction_mₑ": {"along a": 2.0, "along b": 13, "normal to the ab plane": 16}, "hole_density_of_states_mass_mₑ": 4.0, "effective_density_of_valence_states_at_300_K_per_cm3": 2e+20, "valence_top_at": "Γ", "distance_to_the_next_valence_band_eV": 0.0}, "structure": {"cell": {"a": 3.603, "b": 6.89, "c": 29.707, "beta": 110.22}, "sites": [["C", "4e", 0.0005, 0.068, 0.113], ["C", "4e", -0.0116, 0.5255, 0.6915], ["C", "4e", 0.1609, 0.2941, 0.3269], ["C", "4e", 0.1498, 0.1134, 0.9051], ["C", "4e", 0.0675, 0.1074, 0.1609], ["C", "4e", 0.2296, 0.2502, 0.3746], ["C", "4e", 0.2072, 0.1517, 0.9551], ["H", "4e", 0.0674, 0.1754, 0.0903], ["H", "4e", 0.2278, 0.1879, 0.304], ["H", "4e", 0.0472, 0.4897, 0.7287], ["H", "4e", 0.1321, 0.0355, 0.9753], ["H", "4e", 0.3473, 0.1093, 0.3884], ["H", "4e", 0.5324, 0.5506, 0.9671], ["O", "4e", 0.2588, 0.3387, 0.2208], ["O", "4e", 0.3575, 0.1009, 0.6543], ["O", "4e", 0.3579, 0.1817, 0.5229], ["N", "4e", 0.238, 0.2947, 0.18], ["N", "4e", 0.336, 0.1861, 0.4755]], "relaxed_in": "r²SCAN+rVV10", "starting_structure": "a measured one from the Crystallography Open Database"}, "ground_state": {"method": "r²SCAN+rVV10", "program": "dft", "energy_above_hull_meV_per_atom": 489, "magnetic_order": "none"}, "notes_on_the_results": {"notes": ["Electrons, whose edge lies at the zone-boundary point k = (0.5, 0, −1): 1.30 mₑ along b, 16.4 at 8° from the normal to the ab plane and 340 at 8° from a, with a harmonic mean of 3.60. Their density-of-states mass, with all bands and valleys, is 6.89 mₑ. At the edge's own wavevector, the next band lies 0.03 eV higher. Among the states within 0.1 eV of the edge, that vertical distance falls to zero.", "The remaining notes are on the crystal's structure and ground state.", "The crystal's relaxation moved far from the starting structure.", "Its volume ends 9% smaller than in the measured structure from which it began. The calculation leaves out thermal and zero-point expansion."], "on_the_method": {"known_error": "We have no test on crystals of molecules or on bands as narrow as its electrons' and holes', whose masses depend strongly on the functional, and whose real carriers often hop as small polarons."}}, "run_times": {"this_property": ["r²SCAN+rVV10 single point with band energies, 5 runs (72 atoms, 20 k-points): from 27 s (bands at 211 k-points) to 2.3 min (bands at 320 k-points) on 16 vCPUs, summing to 6.4 min.", "BoltzTraP2, band interpolation and Boltzmann transport (72 atoms, 8 bands, 374 irreducible k-points): 4 s on 4 vCPUs (AMD EPYC).", "Together these used 1.7 vCPU-hours."]}}